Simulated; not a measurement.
{"material": "amorphous C₆₅H₂₁Si₁₄ at 1.864 g/cm³", "nominal_atomic_percent": {"C": 65.0, "H": 21.0, "Si": 14.0}, "how_its_cells_were_made": "Learned potentials (NEPs) cooled 6 melts of about 114 atoms (starting temperature 4000 K) at 8.8 to 140 K/ps, at the stated density. Of several coolings of each, the amorphous one of lowest energy was annealed by the learned potential PET-MAD. The amorphous ones were 5 from NEP89. VASP, in r²SCAN+rVV10 without spin, then relaxed each glass's atoms at 0 K. Springs hindered gas molecules from forming while it was hot. The density is an input. So fast a quench leaves far more dangling bonds than a real film has, and the composition may really crystallise or unmix.", "remarks": ["Some of these results are doubtful; see the notes after them."], "cell": "Number 3 of 5. One cell's values scatter about the glass's.", "atoms_in_the_cell": {"C": 74, "H": 24, "Si": 16}, "structure": {"method": "A learned potential's quench, last relaxed in r²SCAN+rVV10 by our DFT code.", "cubic_cell_side_angstrom": 10.667, "positions_angstrom": {"C": [[0.86, 10.3, 1.0], [4.16, 0.02, 5.2], [8.86, 7.74, 4.87], [9.1, 5.5, 9.25], [0.96, 1.15, 4.16], [1.76, 6.42, 1.73], [3.43, 0.43, 0.55], [9.56, 2.11, 3.47], [5.64, 3.76, 6.95], [9.8, 0.01, 8.7], [9.77, 10.29, 3.52], [10.61, 3.26, 3.83], [8.7, 2.41, 2.21], [9.94, 5.48, 4.52], [0.33, 2.31, 9.85], [3.96, 1.94, 6.7], [7.62, 4.23, 0.86], [8.21, 6.23, 10.13], [5.45, 6.49, 7.8], [8.86, 3.34, 5.42], [8.69, 8.75, 5.88], [4.34, 3.24, 7.17], [1.1, 10.28, 7.31], [8.11, 5.69, 0.93], [6.07, 9.4, 7.62], [3.95, 7.69, 10.03], [6.72, 3.02, 6.39], [8.41, 10.07, 2.96], [10.36, 0.83, 3.58], [0.46, 0.34, 8.35], [2.77, 1.38, 7.21], [9.72, 5.77, 7.95], [7.7, 5.17, 6.76], [2.31, 10.39, 1.18], [9.67, 9.13, 6.82], [0.07, 3.64, 9.42], [7.51, 3.38, 2.15], [3.68, 1.62, 10.61], [10.4, 1.81, 0.33], [1.07, 2.46, 4.42], [8.82, 6.2, 6.81], [0.33, 5.3, 7.71], [6.24, 8.69, 4.49], [2.29, 5.13, 1.45], [0.18, 5.57, 3.35], [1.21, 8.45, 5.73], [0.58, 4.28, 2.93], [9.81, 4.12, 4.75], [0.91, 4.27, 8.47], [1.65, 4.05, 2.07], [7.87, 3.82, 6.27], [9.55, 4.27, 9.84], [2.34, 0.09, 6.83], [2.47, 8.85, 5.34], [4.7, 1.18, 5.76], [3.02, 10.08, 5.78], [3.37, 4.12, 7.78], [9.31, 6.5, 5.33], [7.31, 7.3, 10.08], [7.25, 1.9, 2.03], [8.78, 2.05, 4.8], [3.34, 6.53, 9.82], [0.43, 9.21, 6.64], [1.98, 2.16, 8.09], [10.47, 0.43, 0.75], [2.76, 9.46, 2.09], [9.12, 9.79, 7.95], [4.18, 9.19, 2.32], [0.77, 6.65, 2.67], [2.12, 3.57, 8.13], [4.8, 8.65, 10.08], [9.39, 2.61, 0.91], [0.99, 1.54, 8.83], [8.83, 3.64, 0.2]], "H": [[1.68, 0.39, 4.4], [0.56, 9.28, 1.26], [1.98, 3.03, 1.92], [5.71, 7.77, 4.78], [0.82, 5.59, 6.78], [10.36, 9.42, 3.81], [1.92, 2.95, 4.9], [8.09, 9.64, 8.18], [5.01, 9.36, 7.34], [9.09, 5.68, 1.43], [9.03, 8.84, 0.54], [2.89, 2.37, 10.5], [7.16, 3.88, 3.06], [3.02, 8.23, 4.65], [9.26, 0.6, 9.41], [5.62, 6.7, 1.67], [0.45, 7.66, 2.88], [0.8, 7.54, 5.32], [4.34, 8.12, 2.47], [8.32, 7.12, 7.12], [2.16, 7.27, 1.2], [2.04, 8.88, 2.65], [6.18, 10.34, 8.16], [8.96, 1.16, 5.41]], "Si": [[5.12, 9.96, 3.76], [7.01, 9.58, 5.99], [3.85, 5.23, 0.37], [6.56, 1.37, 5.58], [5.93, 5.68, 6.04], [5.35, 1.94, 9.8], [3.75, 5.89, 8.17], [5.94, 4.07, 10.44], [7.74, 8.35, 3.4], [6.09, 7.95, 8.81], [6.44, 4.97, 8.25], [7.0, 0.69, 3.37], [7.02, 7.15, 1.33], [6.82, 0.74, 0.54], [8.8, 10.21, 1.05], [4.91, 9.96, 0.74]]}}, "density": {"method": "It's an input.", "g_per_cm3": 1.86}, "pressure": {"method": "The static pressure at that density, in r²SCAN+rVV10 by our DFT code.", "known_error": "It was within 1.5 GPa of VASP's in 19 films. It depends on the quench, and isn't a prediction of a deposited film's stress.", "gpa": 1.0}, "thermal_conductivity": {"method": "Calculated by the harmonic theory of Allen and Feldman, in r²SCAN+rVV10 without spin, by our plane-wave PAW DFT code. That relaxed the cell's atoms again at its volume, to 0.003 eV/Å, and found its force constants by perturbation theory, at 500 eV and the k-point (¼, ¼, ¼). They were interpolated to 4×4×4 wavevectors. The long-ranged forces of the Born charges are left out in this cell, where the filled and empty levels at that k-point, which may be a defect's, lie within 0.5 eV, and the levels there are smeared by 0.05 eV. A mode's diffusivity sums its couplings to the others by the heat flux, and we gave that sum's delta function a Gaussian's standard deviation of 2.3 meV, which is four spacings of the lower half of the modes. The modes have Bose–Einstein statistics, and the structure is frozen at every temperature. Anharmonicity, the long free paths of sound waves, any electrons' heat and a film's interfaces are left out.", "known_error": "It failed its check, and can read far too low. For 17 films of silicon nitride, silicon and carbon at room temperature, it gave a median 0.7 of the measured value, and 0.4 to 1.0 for eight in ten. It told them apart no better than one constant does. Hydrogenated silicon came out at a third of the measured value, and a bulk diamond-like carbon at under a tenth. Three carbon films read 0.8 to 1.5 at room temperature, and 0.4 to 0.9 at 100 K.", "at_300_k_w_per_m_k": 0.752, "along_x_y_and_z_at_300_k_w_per_m_k": [0.906, 0.64, 0.71], "by_temperature_w_per_m_k": {"100 K": 0.32, "150 K": 0.476, "200 K": 0.594, "250 K": 0.683, "300 K": 0.752, "400 K": 0.847, "500 K": 0.907, "600 K": 0.947}}, "notes_on_the_results": {"remarks": ["1 of the 6 melts ended with crystallites or stacked layers, and is left out."]}, "run_times": ["r²SCAN+rVV10 relaxation, perturbation theory and Allen–Feldman sums in our DFT code (114 atoms): 483 s on 16 vCPUs (AMD EPYC)."]}